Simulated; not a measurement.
{"formula": "C8H4F4N2O", "space_group": "P-1", "property": "band gap", "method": {"name": "HSE06, without phonons or spin–orbit coupling, but for the values that name the coupling", "program": "dft", "known_error": "In our tests on crystals of molecules or rare-gas atoms, HSE06's gap was 2 to 4.6 eV narrower than our G₀W₀'s and 3.8 narrower than one measured band gap, though 0.3 above one edge of absorption."}, "notes": ["HSE06's band edges were sought on its k-mesh, at points where the ground state's bands lie at or near their edges, and where its own levels pointed to a narrower gap. So a place that symmetry doesn't fix is usually taken from those bands, and is only rough.", "Coordinates of k are in the reciprocal axes of the conventional cell."], "caution": "The crystal's structure or ground state is in some doubt; see the notes after the results.", "structure": {"cell": {"a": 4.414, "b": 8.324, "c": 11.36, "alpha": 109.97, "beta": 97.22, "gamma": 99.6}, "sites": [["C", "2i", 0.0452, 0.3068, 0.3631], ["C", "2i", 0.073, 0.0015, 0.6695], ["C", "2i", 0.1155, 0.1664, 0.3927], ["C", "2i", 0.2136, 0.7181, 0.7294], ["C", "2i", 0.2298, 0.8758, 0.0858], ["C", "2i", 0.3337, 0.0261, 0.7609], ["C", "2i", 0.4097, 0.6514, 0.16], ["C", "2i", 0.4014, 0.8842, 0.7912], ["H", "2i", 0.1901, 0.5706, 0.0971], ["H", "2i", 0.2164, 0.124, 0.0732], ["H", "2i", 0.4102, 0.6507, 0.2558], ["H", "2i", 0.3959, 0.4007, 0.8765], ["O", "2i", 0.0031, 0.2235, 0.9938], ["N", "2i", 0.3319, 0.0526, 0.1153], ["N", "2i", 0.4358, 0.8283, 0.1626], ["F", "2i", -0.0075, 0.1347, 0.6418], ["F", "2i", 0.2296, 0.4666, 0.4223], ["F", "2i", 0.2771, 0.582, 0.7568], ["F", "2i", 0.3714, 0.1925, 0.4793]], "relaxed_in": "r²SCAN+rVV10", "starting_structure": "a measured one from the Crystallography Open Database"}, "values": {"band_gap_eV": 4.59, "gap_type": "indirect", "valence_top_at": "near k = (0.45, 0.36, −0.62)", "conduction_bottom_at": "Γ", "least_direct_gap_eV": 4.83, "least_direct_gap_at": "zone-boundary point k = (0.5, −0.5, 0)", "band_gap_with_spin_orbit_eV": 4.59}, "ground_state": {"method": "r²SCAN+rVV10", "program": "dft", "energy_above_hull_meV_per_atom": 274, "band_gap_eV": 3.65, "magnetic_order": "none"}, "notes_on_the_results": {"notes": ["Spin–orbit coupling doesn't change the gap in r²SCAN on this structure, and so is taken not to change HSE06's.", "The remaining notes are on the crystal's structure and ground state.", "Its volume ends 9% smaller and its cell's a ends 12% shorter than in the measured structure from which it began. The calculation leaves out thermal and zero-point expansion."]}, "run_times": {"this_property": ["HSE06 single point with band energies (38 atoms, 20 k-points, bands at 7 k-points): 24 s on 16 vCPUs (AMD EPYC).", "r²SCAN single point, 2 runs (38 atoms): 7 s (30 k-points) and 16 s (120 k-points) on 16 vCPUs (AMD EPYC).", "r²SCAN single point with band energies, 2 runs (38 atoms, 30 k-points): 12 s (bands at 30 k-points) and 16 s (bands at 140 k-points) on 16 vCPUs (AMD EPYC).", "r²SCAN+SOC single point with band energies (38 atoms, 30 k-points, with a search for the band edges over many further k-points): 20 s on 16 vCPUs (AMD EPYC).", "Together these used 25 vCPU-minutes.", "Of these, the runs added for a study of the band edges with spin–orbit coupling (methods run: r²SCAN, r²SCAN+SOC) used 19 vCPU-minutes.", "A calculation may also rest on runs that weren't added for it."]}}